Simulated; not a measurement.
{"formula": "TiCr2Mn", "space_group": "F-43m", "property": "magnetic ordering temperature, exchange couplings and magnons", "method": {"name": "r²SCAN linear response, with a classical Monte Carlo", "program": "The DFT code and UppASD 6.0.2"}, "notes": ["The spins are turned slightly, with all the electrons free to relax, and the energy is mapped on E = −Σ J e·e over pairs of unit vectors, so a positive J favours parallel spins.", "In a ferrimagnet the Curie–Weiss temperature describes only the susceptibility far above the transition, and says little about the transition itself.", "The Curie–Weiss temperature is much rougher than an ordering temperature, and can have the wrong sign where couplings compete.", "A coupling's neighbours are the number of such pairs that an atom of its first site has, on average.", "An element's sites are numbered as they come in the structure.", "The remaining notes are on the crystal's structure and ground state.", "r²SCAN puts the magnetic metals Cr, Fe and Co too low in energy beside many of their compounds, so one that has been made can seem unstable, most of all where that element is among its competing phases.", "r²SCAN can give a metal moments that are too large, or that the real one lacks, and can choose the wrong order.", "r²SCAN's large moments on Cr made several metals' volumes over 5% too large in our tests."], "caution": "Some of these results are doubtful; see the notes after them.", "structure": {"cell": {"a": 5.969}, "sites": [["Ti", "4a", 0, 0, 0], ["Cr", "4b", 0.5, 0.5, 0.5], ["Cr", "4c", 0.25, 0.25, 0.25], ["Mn", "4d", 0.75, 0.75, 0.75]], "relaxed_in": "r²SCAN", "starting_structure": "a calculated one from the Open Quantum Materials Database"}, "values": {"curie_temperature_K": 1930, "mean_field_temperature_K": 2810, "curie_weiss_temperature_K": -2800, "model_keeps_the_order": true, "magnon_bandwidth_meV": 1010, "spin_wave_stiffness_meV_Å2": 5210, "exchange_stiffness_pJ_per_m": 33, "mean_spins_with_what_they_induce_μB": {"Cr1": 2.01, "Cr2": 1.61, "Mn": 1.26}, "chief_couplings": [{"pair": "Cr1–Cr2", "distance_Å": 2.58, "neighbours": 4, "spins": "opposed", "J_meV": -153.1}, {"pair": "Cr1–Mn", "distance_Å": 2.58, "neighbours": 4, "spins": "opposed", "J_meV": -113.7}, {"pair": "Cr1–Mn", "distance_Å": 6.5, "neighbours": 12, "spins": "opposed", "J_meV": 2.3}, {"pair": "Cr2–Mn", "distance_Å": 2.98, "neighbours": 6, "spins": "parallel", "J_meV": -9.5}, {"pair": "Cr2–Mn", "distance_Å": 5.17, "neighbours": 4, "spins": "parallel", "J_meV": 10.3}, {"pair": "Cr2–Mn", "distance_Å": 5.17, "neighbours": 4, "spins": "parallel", "J_meV": -7.4}, {"pair": "Mn–Mn", "distance_Å": 5.97, "neighbours": 6, "spins": "parallel", "J_meV": 5.7}]}, "ground_state": {"method": "r²SCAN", "program": "dft", "energy_above_hull_meV_per_atom": 102, "magnetic_order": "ferrimagnetic"}, "notes_on_the_results": {"notes": ["In this calculation it is a metal. The moment on Ti (0.66 μB) counts as induced, and not as a spin. Induced moments are by Hirshfeld's partitioning.", "All of one atom's couplings add up to: Cr1 +1010, Cr2 +595, Mn +413 meV. In such a sum each counts as positive where it favours this order. The model fades them out between 12 and 24 Å, and each sum is of the faded ones, though the chief couplings are given whole. In the model, parallel spins lie 675 meV per spin above this order, with the structure held.", "In the model this order is stable against every small turn, so no spiral, canting or other order lies lower.", "The magnons are from linear spin-wave theory without anisotropy. The higher magnons would be broadened by the electrons' spin flips.", "The response is on a k-mesh of 1,728 points, with a smearing of 0.1 eV.", "A metal's distant couplings converge slowly. In our test on 142 metals of up to 16 atoms, by the force theorem, a k-mesh 1.5 times as fine, with the couplings faded out by 36 Å, changed the mean-field temperature by a median 1%. It changed those stiffnesses and magnon speeds that we would give as values by a median 3%, and one in ten by over 14%, and it reversed the order's stability against small turns in 9 of the metals."]}, "run_times": {"this_property": ["r²SCAN single point (4 atoms, 7×7×7 k-mesh, spin-polarised, light settings): 7 s on 4 vCPUs (Intel Xeon).", "r²SCAN single point with exchange couplings (4 atoms, 12×12×12 k-mesh, spin-polarised): 3.6 min on 8 vCPUs (Intel Xeon).", "UppASD, classical Heisenberg Monte Carlo temperature scan with the model's ground state and spin waves (3 spins and 4,814 couplings per cell, supercells of some thousands of spins): 12 min on 4 vCPUs (AMD EPYC).", "Together these used 77 vCPU-minutes."]}}